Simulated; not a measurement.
{"formula": "NbMn3Pd12", "space_group": "P4/mmm", "property": "orbital make-up of the electronic states", "method": {"name": "r²SCAN, with Löwdin's projections of the states", "program": "our DFT code", "known_error": "In our tests on 61 crystals, our DFT code and VASP agreed within 0.05 eV on a centre and 1 point on a share nine times in ten, but another choice of orbitals often changes a share by 10 to 60% of itself, and typically moves a centre by 0.1 eV, or by 0.3 for an early metal's d and 0.7 for a metal's p."}, "notes": ["Our DFT code projects the states on free atoms' orbitals, made orthogonal by Löwdin's method, and our own script averages over energy, so counts and shares are approximate.", "A shell's centre is the mean energy of the middle 80% of its filled states, over all its element's atoms, and its marks are the means around their 10% and 90% points. Its count includes its share of the bonds, so a formally empty shell has one too.", "Energies are from the Fermi level, and states are counted down to −12 eV, or −17 for Nb 4d. A shell may have gaps between its marks, so its centre is a mean and needn't be a level. Weight in a distant band can pull a mark far out, and the centre too.", "Densities of states are of both spins, and are converged to about 5%, except beside narrow peaks and in dips. Those at the Fermi level are averaged over about 0.1 eV, so beside a steep edge they take in its tail.", "The rest of the states lies in shells that aren't named, such as most elements' outer s, or in no orbital, as between the atoms. Most metals' empty p shells aren't projected on, so their neighbours' counts and shares take in part of that weight.", "The remaining notes are on the crystal's structure and ground state.", "r²SCAN can give a metal moments that are too large, or that the real one lacks, and can choose the wrong order."], "caution": "The crystal's structure or ground state is in some doubt; see the notes after the results.", "structure": {"cell": {"a": 3.913, "c": 15.638}, "sites": [["Nb", "1a", 0, 0, 0], ["Mn", "1b", 0, 0, 0.5], ["Mn", "2g", 0, 0, 0.254], ["Pd", "1c", 0.5, 0.5, 0], ["Pd", "1d", 0.5, 0.5, 0.5], ["Pd", "2h", 0.5, 0.5, 0.2498], ["Pd", "4i", 0, 0.5, 0.1233], ["Pd", "4i", 0, 0.5, 0.3758]], "relaxed_in": "r²SCAN", "starting_structure": "a calculated one from the Alexandria database"}, "values": {"filled_shells": {"Nb 4d": {"electrons_per_atom": 3.9, "centre_eV": -3.29, "lower_mark_eV": -5.4, "upper_mark_eV": -0.6}, "Mn 3d": {"electrons_per_atom": 5.4, "centre_eV": -2.91, "lower_mark_eV": -4.6, "upper_mark_eV": -1.1}, "Pd 4d": {"electrons_per_atom": 9.3, "centre_eV": -2.85, "lower_mark_eV": -4.8, "upper_mark_eV": -0.9}}, "states_at_the_fermi_level_per_eV_per_atom": 0.55, "mean_states_per_eV_per_atom_in_ranges_from_the_fermi_level": {"−1.5 to 0 eV": 1.22, "−0.3 to 0 eV": 0.78, "0 to 0.3 eV": 0.43, "0 to 1.5 eV": 0.43}, "shares_at_the_fermi_level_percent": {"Pd 4d": 68, "Nb 4d": 7, "Mn 3d": 7, "the rest": 19}, "states_at_the_fermi_level_per_eV_per_atom_of_its_element": {"Nb 4d": 0.61, "Mn 3d": 0.19, "Pd 4d": 0.49}}, "ground_state": {"method": "r²SCAN", "program": "our DFT code", "energy_above_hull_meV_per_atom": 10, "magnetic_order": "ferromagnetic", "kind_of_order_is_decided_in_this_method": false}, "notes_on_the_results": {"notes": ["Within 1.5 eV of the Fermi level the density of states, per eV and atom and averaged over about 0.1 eV, is highest (1.75) at the lower end of that range. Within 1.5 eV of the Fermi level it is lowest (0.28) at +0.50 eV.", "The remaining notes are on the crystal's structure and ground state.", "The magnetic order is undecided, since the lowest states are too close to rank with confidence."]}, "run_times": {"this_property": ["Our DFT code, r²SCAN single point with density of states (16 atoms, 243 k-points, 1,445-point k-mesh for the density of states, spin-polarised): 3.3 min on 16 vCPUs (Intel Xeon)."]}}